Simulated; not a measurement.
{"formula": "BeI2", "space_group": "Ibam", "property": "point defect", "of": {"defect": "O on I's site"}, "method": {"name": "r²SCAN+rVV10 supercell at one k-point, searched from several starting structures in PBEsol, corrected for its size, and set against HSE06's band edges", "program": "VASP 6.6.1, with our DFT code for the band edges and the permittivity, and pydefect 0.10.1 for the correction", "known_error": "Twenty-four acceptors' levels were 0.26 eV from measured ones on average, and mostly too deep, and localised holes were up to 0.8 eV too deep; formation energies were 0.5 eV off for Schottky and Frenkel pairs, nearly all in halides, and a like calculation of neutral oxygen vacancies was 0.8 eV off."}, "notes": ["Charges from +1 to −1 were calculated, in a supercell of 48 atoms whose images lie 12.0 Å apart. There, at one mean-value k-point, away from Γ, VASP relaxed twelve defect structures with PBEsol, and then, with r²SCAN+rVV10, the best at each charge that the defect held. A relaxation stops, often at its first step in the second functional, once it is predicted to gain under 4 meV more in the first or 8 meV in the second, and that gain is counted. One that runs out of steps may have up to 50 meV left. The size correction (after Kumagai and Oba) uses a static permittivity of 4.0 to 6.1 by axis.", "The remaining notes are on the crystal's structure and ground state.", "A real form can lie above another if it is made at high pressure or temperature. DFT can also misrank two forms, as r²SCAN puts rutile above anatase, and hcp Co above bcc.", "The gap of a halide in r²SCAN+rVV10 is typically 25 to 35% too narrow, by our tests.", "With spin–orbit coupling a gap in r²SCAN+rVV10 is usually too narrow, so it needn't be nearer the real one than the gap without."], "caution": "Some of these results are doubtful; see the notes after them.", "values": {"host_band_gap_eV": 4.78, "stable_charges": [0, -1], "further_charges_may_be_stable": true, "transition_levels": [{"charges": "0/-1", "above_valence_band_eV": 1.85, "below_conduction_band_eV": 2.92, "kind": "hole localised at the defect"}], "formation_energy_with_fermi_level_at_valence_band_top_eV": {"0": 3.05, "-1": 4.9}, "formation_energy_with_fermi_level_in_mid_gap_eV": 2.51, "growth_for_these_energies": {"chemical_potentials_from_elements_at_0_K_eV": {"O": -6.04, "I": -0.96}, "in_equilibrium_with": ["elemental Be", "solid BeO from the Materials Project"]}, "unpaired_electrons": {"0": 1, "-1": 0}, "capture_of_a_carrier": {"charge_before": 0, "captures": "electron", "zero_phonon_line_eV": 2.92, "relaxation_energy_eV": 0.97, "mean_phonon_energy_meV": 49, "huang_rhys_factor": 19.9, "classical_barrier_to_nonradiative_capture_eV": 0.98, "emission_peak_if_radiative_eV": 1.95, "emission_width_at_300_K_eV": 0.6}}, "structure": {"cell": {"a": 5.985, "b": 11.329, "c": 6.01}, "sites": [["Be", "4a", 0, 0, 0.25], ["I", "8j", 0.224, 0.1186, 0]], "relaxed_in": "r²SCAN+rVV10", "starting_structure": "a measured one from the Crystallography Open Database"}, "ground_state": {"method": "r²SCAN+rVV10", "program": "our DFT code", "energy_above_hull_meV_per_atom": 13, "magnetic_order": "none"}, "notes_on_the_results": {"notes": ["Aligned by the mean electrostatic potential, HSE06's valence-band top lies 0.38 eV below r²SCAN+rVV10's, and its conduction-band bottom 0.19 eV above r²SCAN+rVV10's, whose gap is 4.21 eV with the supercell's settings. These values leave out spin–orbit coupling, which narrows the ground state's gap by 0.34 eV. Unless it is said below, a deep level stays put while those edges move, so its depth changes by that edge's shift.", "At the level (0/−1) the hole is localised on and around one I (one with 2 Be neighbours). Its energy is taken from the orbital that it empties, in the distorted cell with that orbital filled, since r²SCAN would spread it out, and moves with the valence-band top from r²SCAN to HSE06. It isn't known whether the defect can turn positive, since no starting structure put a second hole into the first one's distortion.", "At a charge of −1, it has 2 Be at 1.46 Å, where I had 2 Be at 2.42 Å, and lies 1.0 Å off the site. At a charge of 0 the defect has the localised hole. 54% of its orbital is on one I, with 35% on one O nearby. The I's 2 bonds to Be, of 2.55 to 2.58 Å, lengthen by between 0.16 and 0.24 Å. At one O, the angle between its two bonds opens from 105° to 149°.", "By these energies the crystal can't form from I₂ at 1000 K and 1 bar (−1.06 eV for I), so the growth that needs the least of that gas is taken, whether or not it is the best.", "At a charge of 0 the defect can capture an electron from the conduction-band bottom, which frees 2.92 eV. The atoms then move, by 4.5 amu^½ Å in mass-weighted distance, and give 0.97 eV to phonons, so the emission peaks at 1.95 eV. Of that relaxation, 0.06 eV is the correction for the cell's size, mostly for the ions' polarisation beyond it. The motion and its forces are only those within the cell. By the forces that set off that motion, the phonons' mean energy is 49 meV, and so the Huang–Rhys factor is 20. That makes the band 0.51 eV wide at half its height in the cold, and 0.60 eV at 300 K. The two states' parabolas cross 0.98 eV up, which is the classical barrier to capture without light. Any error in HSE06's gap passes into these energies. Stiff modes rule the phonons' mean energy, so the Huang–Rhys factor is a lower bound. In our tests in GaN, this method's emission peaks were 0.15 to 0.9 eV too low.", "At a charge of +1, r²SCAN+rVV10's own state would be stable. It is left out, since this method can't put a further hole's energy on the same footing as the trapped first one's, so the defect may well turn positive.", "These further numbers aren't settled. A state at a charge of +1 isn't counted, since this method can't put a further, loosely held hole on the same footing as the trapped first one. If it is counted, then by r²SCAN+rVV10's own states, at +1, 0 and −1, without the trapped one, (+1/0) lies 1.07 eV above the valence-band top.", "By this method a hole also traps itself in the perfect crystal, by 0.20 eV, so no more than the rest of its depth binds it to the defect.", "Only the nearest neighbours are listed, so longer bonds may be left out. HSE06 often makes so wide a gap too narrow, by a few tenths of an eV or, in the widest, by over 2 eV, so levels may lie further from one edge or both than is given, and one just inside the true gap may be missed. The edges' error also passes into the formation energies of charged states, and of those with a shallow or localised carrier.", "The remaining notes are on the crystal's structure and ground state.", "The crystal lies 13 meV per atom above another structure of this formula, a measured one (COD 1526855) in space group I4_1/acd."]}, "run_times": {"this_property": ["Our DFT code, r²SCAN single point, 2 runs (6 atoms): 6 s (48 k-points) and 10 s (200 k-points) on 4 vCPUs (AMD EPYC).", "Our DFT code, r²SCAN single point with band energies, 3 runs (6 atoms, 48 k-points): from 6 s (bands at 11 k-points) to 11 s (bands at 77 k-points) on 4 vCPUs (AMD EPYC), summing to 24 s.", "Our DFT code, HSE06 single point with band energies (6 atoms, 32 k-points, bands at 4 k-points): 47 s on 16 vCPUs (Intel Xeon).", "Our DFT code, r²SCAN single point with band energies (6 atoms, 5×5×5 k-mesh, bands at 4 k-points): 6 s on 4 vCPUs (Intel Xeon).", "Our DFT code, r²SCAN DFPT Γ-point phonons, permittivity and Born charges with their ground state (6 atoms, 48 k-points, further k-points of its own for the field's response): 17 s on 16 vCPUs (Intel Xeon).", "pydefect, finite-size charge corrections, 15 runs: 2 to 4 s each on 4 vCPUs (AMD EPYC), summing to 39 s.", "Its runs, timed or not, include those on the perfect crystal, and any on an element, but not those behind its hull of competing phases."]}}